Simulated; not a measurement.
{"formula": "Ti4Al2CO", "space_group": "P-3m1", "property": "electric field gradients and quadrupole couplings", "method": {"name": "r²SCAN", "program": "dft", "known_error": "In our tests on 74 crystals, 83 quadrupole couplings of various elements lay typically 10% from the measured ones, and within 25% four times in five, though small ones can be far off."}, "notes": ["The gradients are for atoms at rest. Vzz is the tensor's principal value of largest size. A coupling is the size of eQVzz/h, for the isotope's tabulated quadrupole moment Q (Stone, IAEA, INDC(NDS)-0833, 2021). A site's number counts its element's sites in the structure's order."], "caution": "Some of these results are doubtful; see the notes after them.", "structure": {"cell": {"a": 2.996, "c": 13.756}, "sites": [["Ti", "2d", "1/3", "2/3", 0.0845], ["Ti", "2d", "1/3", "2/3", 0.4096], ["Al", "2d", "1/3", "2/3", 0.7488], ["C", "1a", 0, 0, 0], ["O", "1b", 0, 0, 0.5]], "relaxed_in": "r²SCAN", "starting_structure": "a calculated one, made by putting other elements into a structure from the Materials Project or the Crystallography Open Database and relaxing it with the learned potential PET-OMat"}, "values": {"sites": {"Ti1": {"Vzz_1e21_V_per_m2": 2.9, "asymmetry": 0.0, "isotope": "49Ti", "quadrupole_coupling_size_MHz": 17.3, "highest_NQR_line_MHz": 3.71}, "Ti2": {"Vzz_1e21_V_per_m2": 0.25, "asymmetry": 0.0, "isotope": "49Ti", "quadrupole_coupling_size_MHz": 1.47, "highest_NQR_line_MHz": 0.315}, "Al": {"Vzz_1e21_V_per_m2": -4.15, "asymmetry": 0.0, "Vzz_axis": "along c", "isotope": "27Al", "quadrupole_coupling_size_MHz": 14.7, "highest_NQR_line_MHz": 4.41}, "C": {"Vzz_1e21_V_per_m2": 0.38, "asymmetry": 0.0}, "O": {"Vzz_1e21_V_per_m2": -0.92, "asymmetry": 0.0, "isotope": "17O", "quadrupole_coupling_size_MHz": 0.57, "highest_NQR_line_MHz": 0.171}}}, "ground_state": {"method": "r²SCAN", "program": "dft", "energy_above_hull_meV_per_atom": 55, "magnetic_order": "none"}, "notes_on_the_results": {"notes": ["By Löwdin's projections, Al's p orbital along the axis of Vzz holds 1.05 electrons, and the two across it 0.69 each on average. These counts move charge from anions to cations, so they compare only between sites with like neighbours, and to about 0.03 electron. In our tests such counts followed large changes of a gradient, but not always those of about 10%.", "At Ti1, Ti2, C and O, a coarser mesh of k-points may change the gradient by up to a quarter, or by 0.04 × 10²¹ V/m² where it is small."]}, "run_times": {"this_property": ["r²SCAN single point with electric field gradients (8 atoms, 4,374 k-points): 12 s on 16 vCPUs (AMD EPYC).", "r²SCAN single point with electric field gradients (8 atoms, 1,764 k-points): 25 s on 4 vCPUs (AMD EPYC).", "r²SCAN single point (8 atoms, 972 k-points): 17 s on 4 vCPUs (AMD EPYC).", "Together these used 6.0 vCPU-minutes."]}}